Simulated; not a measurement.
{"formula": "Ba2Pd4AgSn3", "space_group": "P-4m2", "property": "Bader charges", "method": {"name": "r²SCAN, with Bader's analysis of the density", "program": "our DFT code", "known_error": "In our tests on over 100 crystals, our DFT code's and VASP's mean charges of an element differed by 0.01 e in the median, and by about 0.3 e at most, in perchlorates, where our DFT code's match a calculation with all the electrons."}, "notes": ["Sites are numbered by element in the order of the structure's list, and are given only where an element's atoms differ by 0.05 e or more.", "A Bader charge is not an oxidation state: in a salt it's usually smaller, and in an alloy it also counts how the atoms share the space.", "Our own script averages the atoms' charges, and gives any maximum of the density on a bond between two like atoms of a non-metal or metalloid to those atoms.", "Electrons between the atoms, as in an electride, count as an atom's unless the density has a maximum there.", "The values leave out spin–orbit coupling."], "structure": {"cell": {"a": 4.751, "c": 10.707}, "sites": [["Ba", "2g", 0, 0.5, 0.2519], ["Pd", "1a", 0, 0, 0], ["Pd", "1b", 0.5, 0.5, 0], ["Pd", "2g", 0, 0.5, 0.6313], ["Ag", "1c", 0.5, 0.5, 0.5], ["Sn", "1d", 0, 0, 0.5], ["Sn", "2g", 0, 0.5, 0.8836]], "relaxed_in": "r²SCAN", "starting_structure": "a calculated one from the Alexandria database"}, "values": {"mean_charges_e": {"Ba": 1.3, "Pd": -0.75, "Ag": -0.16, "Sn": 0.18}, "charges_of_unlike_sites_e": {"Sn1": 0.09, "Sn2": 0.22}, "mean_basin_volumes_Å3": {"Ba": 26.2, "Pd": 23.8, "Ag": 21.8, "Sn": 24.1}}, "ground_state": {"method": "r²SCAN", "program": "our DFT code", "energy_above_hull_meV_per_atom": 21, "magnetic_order": "none"}, "run_times": {"this_property": ["Our DFT code, r²SCAN single point with Bader charges (10 atoms, 384 k-points): 47 s on 4 vCPUs (AMD EPYC)."]}}